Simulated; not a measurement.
{"formula": "TlCd3(CO3)4", "space_group": "R32", "property": "electric field gradients and quadrupole couplings", "method": {"name": "r²SCAN", "program": "dft", "known_error": "In our tests on 74 crystals, none a known magnet or with a U, 83 quadrupole couplings lay typically 10% from the measured ones, but small ones can be far off, and in four salts with nearly degenerate d orbitals Fe's Mössbauer splittings were mostly 1.6 to 3 times too large."}, "notes": ["The gradients are for atoms at rest. Vzz is the tensor's principal value of largest size. A coupling is the size of eQVzz/h, for the isotope's tabulated quadrupole moment Q (Stone, IAEA, INDC(NDS)-0833, 2021). A site's number counts its element's sites in the structure's order.", "Spin–orbit coupling is left out, which can move the gradients at and beside Tl. In our tests it moved some heavy elements' by next to nothing, and Bi's in Bi₂Se₃ by over half.", "We haven't compared a gradient at Tl with measurement, so the known error doesn't cover it.", "The gradients are those of the magnetic state, whose order, uneven filling of the orbitals or slight distortion can give a site a gradient or an asymmetry that the structure's symmetry forbids. Where it makes a site's atoms differ, the largest is given. An NQR line leaves out the hyperfine field of that order, which would split it.", "The remaining notes are on the crystal's structure and ground state.", "The gap of an oxide of Zn, Cd, In or tetravalent Sn in r²SCAN is often half the real one.", "r²SCAN can choose the wrong magnetic order, or give one to a crystal that really has none."], "caution": "Some of these results are doubtful; see the notes after them.", "values": {"sites": {"Tl": {"Vzz_1e21_V_per_m2": -5.37, "asymmetry": 0.0}, "Cd": {"Vzz_1e21_V_per_m2": -1.8, "asymmetry": 0.06}, "C1": {"Vzz_1e21_V_per_m2": 2.97, "asymmetry": 0.0}, "C2": {"Vzz_1e21_V_per_m2": 2.85, "asymmetry": 0.08}, "O1": {"Vzz_1e21_V_per_m2": 12.1, "asymmetry": 0.98, "isotope": "17O", "quadrupole_coupling_size_MHz": 7.47, "highest_NQR_line_MHz": 1.98}, "O2": {"Vzz_1e21_V_per_m2": -12.6, "asymmetry": 0.96, "Vzz_axis": "at 90° to its shortest bond (to C)", "isotope": "17O", "quadrupole_coupling_size_MHz": 7.77, "highest_NQR_line_MHz": 2.07}, "O3": {"Vzz_1e21_V_per_m2": 11.7, "asymmetry": 0.92, "Vzz_axis": "towards a neighbouring C", "isotope": "17O", "quadrupole_coupling_size_MHz": 7.27, "highest_NQR_line_MHz": 1.95}}}, "structure": {"cell": {"a": 10.08, "c": 8.42}, "sites": [["Tl", "3a", 0, 0, 0], ["Cd", "9d", 0.5289, 0, 0], ["C", "3b", 0, 0, 0.5], ["C", "9e", 0.4692, 0, 0.5], ["O", "9e", 0.596, 0, 0.5], ["O", "9e", 0.8724, 0, 0.5], ["O", "18f", 0.0081, 0.206, 0.8244]], "relaxed_in": "r²SCAN", "starting_structure": "a calculated one from the Alexandria database"}, "ground_state": {"method": "r²SCAN", "program": "dft", "energy_above_hull_meV_per_atom": 47, "magnetic_order": "antiferromagnetic"}, "notes_on_the_results": {"notes": ["By Löwdin's projections, O1's p orbital along the axis of Vzz holds 1.46 electrons, and the two across it 1.75 each on average; O2's p orbital along the axis of Vzz holds 1.85 electrons, and the two across it 1.57 each on average; O3's p orbital along the axis of Vzz holds 1.44 electrons, and the two across it 1.73 each on average. These counts move charge from anions to cations, so they compare only between sites with like neighbours, and to about 0.03 electron. In our tests such counts followed large changes of a gradient, but not always those of about 10%.", "Where the asymmetry is near 1, Vzz's sign and axis say little.", "The remaining notes are on the crystal's structure and ground state.", "The ground state's band edges weren't searched for again with spin–orbit coupling, so its gap with that may be too wide.", "By the formula's charges, its Tl has a partly filled s shell, so in the real crystal those ions may split into two valences, and have no moments. In our tests the lowest forms of BaBiO₃, SrBiO₃ and BiO₂ had two Bi sites and no moments."]}, "run_times": {"this_property": ["r²SCAN single point with electric field gradients (40 atoms, 80 k-points, spin-polarised): 54 s on 16 vCPUs (Intel Xeon).", "r²SCAN single point (40 atoms, 80 k-points, spin-polarised): 62 s on 16 vCPUs (Intel Xeon).", "Together these used 31 vCPU-minutes."]}}